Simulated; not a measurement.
{"formula": "NaAgMgF4", "space_group": "Imma", "property": "effective masses", "method": {"name": "r²SCAN without spin–orbit coupling or phonons, as the bare bands' conductivity masses, averaged over each edge's carriers at 300 K", "program": "The DFT code and BoltzTraP2 26.3.1", "known_error": "We have no test on bands as narrow as its holes', whose masses depend strongly on the functional, and whose real carriers often hop as small polarons, while in our tests the electrons' masses of 12 semiconductors were 8% off HSE06's."}, "notes": ["A carrier's mass is the harmonic mean over directions.", "The distance to the next band is the least at one k-point, among the states within 0.1 eV of the edge.", "A density-of-states mass gives the effective density of states at 300 K, and can lie under the conductivity mass where a band isn't parabolic.", "The remaining notes are on the crystal's structure and ground state.", "r²SCAN puts Cu's and Ag's filled d levels too high, so such a compound's gap is typically 1 to 2 eV too narrow, and can close."], "structure": {"cell": {"a": 6.159, "b": 6.611, "c": 9.471}, "sites": [["Na", "4a", 0, 0, 0], ["Ag", "4e", 0, 0.25, 0.6302], ["Mg", "4c", 0.25, 0.25, 0.25], ["F", "8h", 0, 0.0514, 0.2433], ["F", "8i", 0.2381, 0.25, 0.0439]], "relaxed_in": "r²SCAN", "starting_structure": "a calculated one from the Alexandria database"}, "values": {"electron_mass_mₑ": 0.64, "electron_masses_by_direction_mₑ": {"along b": 0.6, "along c": 0.66, "along a": 0.68}, "electron_density_of_states_mass_mₑ": 0.64, "effective_density_of_conduction_states_at_300_K_per_cm3": 1.3e+19, "conduction_bottom_at": "Γ", "distance_to_the_next_conduction_band_eV": 3.76, "hole_mass_mₑ": 13, "hole_masses_by_direction_mₑ": {"along a": 6.8, "along c": 20, "along b": 41}, "hole_density_of_states_mass_mₑ": 12, "effective_density_of_valence_states_at_300_K_per_cm3": 1e+21, "valence_top_at": "Γ", "distance_to_the_next_valence_band_eV": 0.08}, "ground_state": {"method": "r²SCAN", "program": "dft", "energy_above_hull_meV_per_atom": 63, "magnetic_order": "none"}, "run_times": {"this_property": ["r²SCAN single point with band energies (14 atoms, 48 k-points, bands at 58 k-points): 12 s on 4 vCPUs (Intel Xeon).", "r²SCAN single point with band energies, 4 runs (14 atoms, 48 k-points): from 7 s (bands at 229 k-points) to 14 s (bands at 320 k-points) on 16 vCPUs, summing to 38 s.", "BoltzTraP2, band interpolation and Boltzmann transport (14 atoms, 7 bands, 347 irreducible k-points): 5 s on 4 vCPUs (AMD EPYC).", "Together these used 11 vCPU-minutes."]}}